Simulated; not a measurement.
{"material": "amorphous SiO₂/largely crystalline HfO₂ with an oxide layer of 75% Nb and 25% Be", "family": "dipole layers between amorphous silica and largely crystalline hafnia", "design": {"dopant": "Nb", "codopant": "Be", "share": 25}, "added_cations_1e14_per_cm2": {"Be": 1.81, "Nb": 5.44}, "method": "Learned potentials made this structure. NEP89 quenched the two films, and PET-MAD relaxed them, and then, with every mass set to 25 u, melted the middle of the stack at 5000 K, held it at 3200 K for 4.5 ps, cooled it to 1400 K in 9 ps and then to 100 K, and relaxed it. r²SCAN at 500 eV (PAW, Γ point, dipole correction) then relaxed it for up to 12 steps, towards 0.12 eV/Å. Atoms tagged 0 stayed where the potentials put them, and those tagged 2 moved as one body. The undoped stacks' and crystalline oxides' values were calculated beforehand in the DFT code, with the same PAW files. A threshold shift is the vacuum step of a blank, which is the same stack with a layer of HfO₂, less this stack's.", "check_against_measurements": "This method missed its check: for six elements, differences between mean shifts were 0.32 V off, where 0.25 was allowed and predicting no change gives 0.44. That supports a large change's direction, and not its size. The other quantities are unchecked. No measured shift was compared for Be. No measured shift was compared for Nb.", "limits": "There is no silicon channel, gate metal or fixed charge, and the layer was put at the interface by hand. The potentials have no explicit long-range electrostatics. PET-MAD's energies favour large dipoles more than r²SCAN's do, so it probably exaggerates differences between layers. The slab's free faces can set its gap. The melt's height is fixed by an assumed volume for each oxide, which the added thickness mostly repeats.", "note": "This is one small glass. Its step scatters from glass to glass by 0.6 to 1.2 V, depending on the layer, so only the mean of many is a prediction. A state's shares are as the DFT code divides it among the atoms, and another division would give other shares.", "zero_of_the_shifts": "The blank only adds HfO₂ to HfO₂, which should shift nothing, yet its vacuum step lies 0.26 ± 0.05 V from that of the stack with no layer, for an unknown cause. So the zero of these shifts is unsure by about that much, and those from the blank were mostly more negative than the measured ones. This layer's mean shift is negative from the blank and positive from the stack with no layer, so the calculation doesn't show which way it moves a threshold.", "threshold_shift_of_all_cells_V": {"mean": -0.161, "standard_error": 0.064, "cells": 128, "mean_from_the_stack_with_no_layer": 0.104}, "r2SCAN": {"vacuum_step_hafnia_less_silica_eV": -1.743, "slab_gap_eV": 3.428, "highest_filled_state_shares": {"O": 0.95, "Si": 0.0, "Hf": 0.04, "Nb": 0.01, "Be": 0.0}, "lowest_empty_state_shares": {"O": 0.3, "Si": 0.0, "Hf": 0.03, "Nb": 0.66, "Be": 0.0}, "threshold_shift_V": 0.453, "largest_force_left_eV_per_angstrom": 0.204, "dopants": {"Be": {"effective_coordination_number": 3.38, "oxygen_bond_angstrom": 1.591, "share_of_its_oxygens_on_Si": 0.29, "share_of_its_oxygens_on_Hf": 0.57}, "Nb": {"effective_coordination_number": 4.05, "oxygen_bond_angstrom": 1.887, "share_of_its_oxygens_on_Si": 0.26, "share_of_its_oxygens_on_Hf": 0.57}}, "Si_O_Si_bridges": 44, "oxygens_on_one_Si": 8, "O_O_bonds": 0}, "structure_from_the_learned_potentials": {"cell_angstrom": [10.5, 10.5, 29.0], "elements": "O O O Si O Si Si Si Si O O O Si O O Si O O Si O Si O O Si O Si O Si O Si O O O O O Si O O Si O Si O O O O O O Si O O O O O O O Si O Si Si Si Si O Si O O O O O Si O O O O Hf O Hf Hf O O O O O O O O O Hf Hf O O O Hf O Hf O O O O Hf O Hf O O O Hf O Hf Hf O O O O Hf Hf Hf O Hf Hf O Hf O O O Hf Hf Hf O O O Hf O Hf O O O O O O O O Hf O O O O O Nb O Nb O O O O Nb O Be O O O O O Be O O O Nb O Nb Nb", "tags": "1010011110010111110000110000100011111101010100100001000111101011010101002212212212222111212111222221221121112122122111121111221212211121211112221111111111111111111111111", "positions_angstrom": [[3.016, 5.344, 10.044], [8.64, 5.703, 7.452], [2.466, 9.924, 9.072], [5.654, 4.928, 6.642], [6.681, 10.021, 8.751], [5.96, 1.008, 9.088], [9.796, 3.971, 10.892], [3.174, 6.396, 11.294], [1.713, 4.868, 9.168], [6.353, 4.644, 8.088], [8.553, 8.902, 7.333], [9.667, 4.896, 12.22], [1.719, 0.686, 8.432], [7.063, 4.177, 12.022], [6.764, 7.465, 12.294], [10.32, 9.182, 10.709], [4.528, 0.893, 9.929], [0.546, 10.422, 11.472], [2.967, 1.622, 5.863], [2.766, 3.223, 5.552], [8.082, 9.222, 8.831], [2.188, 3.916, 7.921], [7.657, 7.945, 9.787], [0.844, 1.479, 11.084], [8.873, 7.211, 5.304], [7.969, 4.474, 8.298], [9.904, 9.843, 5.292], [2.728, 4.519, 6.506], [10.049, 2.415, 11.433], [0.227, 0.651, 5.833], [0.451, 7.987, 6.674], [4.494, 1.259, 5.37], [1.796, 6.227, 12.153], [9.354, 9.889, 9.591], [8.621, 4.331, 9.79], [2.382, 8.349, 9.31], [1.094, 1.656, 9.509], [7.42, 9.897, 11.562], [8.563, 2.838, 5.91], [2.352, 1.853, 11.614], [8.208, 5.837, 5.881], [6.787, 2.085, 10.053], [2.876, 1.287, 7.458], [4.8, 2.845, 11.617], [8.455, 3.114, 7.524], [5.592, 3.574, 5.776], [5.817, 6.238, 18.594], [9.53, 8.482, 6.12], [0.432, 0.506, 7.449], [6.58, 5.996, 5.833], [1.726, 0.815, 5.171], [0.869, 8.213, 9.94], [4.114, 5.325, 6.767], [0.811, 6.047, 8.46], [7.326, 1.817, 5.495], [7.77, 8.323, 11.37], [6.907, 1.705, 12.669], [3.92, 1.516, 11.331], [7.484, 0.233, 12.956], [1.43, 6.865, 7.208], [6.438, 2.76, 11.543], [1.761, 5.754, 6.057], [5.524, 7.021, 13.313], [0.727, 4.209, 10.211], [8.563, 4.352, 5.225], [4.22, 0.383, 12.478], [5.712, 1.647, 7.609], [4.436, 6.293, 12.326], [5.797, 2.002, 6.038], [9.392, 8.242, 11.69], [2.737, 7.598, 7.838], [9.898, 2.016, 5.529], [8.144, 2.952, 22.015], [9.617, 9.951, 23.4], [5.221, 8.726, 17.819], [9.619, 2.951, 23.4], [1.78, 8.201, 22.297], [7.046, 8.189, 20.172], [0.413, 4.699, 23.768], [2.893, 6.451, 22.012], [5.787, 3.811, 15.699], [5.614, 6.453, 21.818], [8.472, 1.202, 23.828], [3.221, 4.701, 23.826], [8.142, 6.454, 22.016], [1.704, 1.816, 19.949], [5.993, 2.997, 19.641], [2.892, 8.79, 18.692], [0.412, 8.202, 23.771], [2.682, 3.87, 17.505], [5.613, 9.951, 21.819], [5.608, 9.676, 19.676], [1.518, 4.672, 20.204], [7.869, 6.361, 19.432], [0.367, 2.95, 21.812], [5.661, 1.201, 23.775], [2.895, 2.951, 22.012], [8.473, 8.203, 23.829], [4.367, 2.95, 23.402], [8.698, 9.99, 18.142], [7.03, 1.202, 22.304], [3.22, 1.202, 23.825], [1.394, 8.303, 20.158], [4.923, 2.242, 18.027], [7.032, 4.702, 22.302], [8.354, 3.776, 14.576], [4.392, 6.108, 19.955], [10.209, 9.779, 19.692], [0.364, 9.95, 21.813], [4.341, 4.138, 19.83], [0.365, 6.452, 21.813], [8.474, 4.704, 23.828], [5.823, 7.157, 16.763], [7.028, 8.203, 22.305], [1.782, 4.7, 22.297], [6.498, 1.068, 20.152], [0.704, 6.386, 19.453], [2.937, 1.947, 18.364], [7.026, 4.671, 20.239], [4.364, 9.951, 23.403], [4.249, 8.248, 20.206], [7.711, 1.345, 15.933], [9.55, 5.148, 19.603], [8.999, 1.582, 17.646], [1.781, 1.202, 22.296], [9.618, 6.452, 23.4], [1.525, 4.695, 14.945], [5.662, 4.701, 23.772], [2.344, 1.177, 16.732], [4.365, 6.45, 23.402], [5.616, 2.95, 21.818], [1.285, 10.146, 16.162], [7.906, 6.633, 17.43], [9.494, 6.303, 14.218], [3.22, 8.201, 23.824], [2.828, 6.608, 18.809], [0.412, 1.202, 23.768], [3.798, 0.098, 19.107], [4.004, 6.272, 16.298], [7.353, 2.776, 18.029], [0.128, 3.185, 19.748], [2.892, 9.952, 22.013], [8.141, 9.952, 22.016], [5.66, 8.201, 23.778], [1.774, 7.243, 14.666], [7.246, 8.566, 16.037], [8.759, 8.394, 17.036], [0.791, 6.09, 17.445], [4.548, 10.234, 14.169], [9.547, 7.81, 19.136], [1.05, 9.948, 18.28], [4.646, 8.094, 14.282], [6.386, 9.941, 13.872], [6.081, 2.295, 16.427], [10.238, 8.634, 16.046], [8.938, 0.875, 15.048], [6.41, 6.108, 14.338], [8.885, 0.286, 13.687], [3.347, 7.828, 10.506], [9.58, 1.27, 19.689], [2.699, 9.737, 14.624], [2.917, 8.191, 15.191], [10.366, 2.958, 17.837], [10.124, 0.843, 16.031], [4.859, 1.065, 15.397], [2.332, 5.398, 16.632], [2.614, 8.578, 16.73], [0.798, 5.993, 13.788], [8.035, 5.066, 13.526]]}, "structure_after_r2SCAN": {"cell_angstrom": [10.5, 10.5, 29.0], "elements": "O O O Si O Si Si Si Si O O O Si O O Si O O Si O Si O O Si O Si O Si O Si O O O O O Si O O Si O Si O O O O O O Si O O O O O O O Si O Si Si Si Si O Si O O O O O Si O O O O Hf O Hf Hf O O O O O O O O O Hf Hf O O O Hf O Hf O O O O Hf O Hf O O O Hf O Hf Hf O O O O Hf Hf Hf O Hf Hf O Hf O O O Hf Hf Hf O O O Hf O Hf O O O O O O O O Hf O O O O O Nb O Nb O O O O Nb O Be O O O O O Be O O O Nb O Nb Nb", "tags": "1010011110010111110000110000100011111101010100100001000111101011010101002212212212222111212111222221221121112122122111121111221212211121211112221111111111111111111111111", "positions_angstrom": [[3.046, 5.287, 9.958], [8.64, 5.703, 7.452], [2.448, 9.912, 9.08], [5.654, 4.928, 6.642], [6.681, 10.021, 8.751], [5.943, 0.98, 9.07], [9.801, 3.893, 10.849], [3.169, 6.308, 11.22], [1.698, 4.851, 9.148], [6.353, 4.644, 8.088], [8.553, 8.902, 7.333], [9.696, 4.789, 12.198], [1.719, 0.686, 8.432], [7.114, 4.004, 11.995], [6.837, 7.213, 12.267], [10.301, 9.132, 10.712], [4.504, 0.862, 9.891], [0.554, 10.352, 11.48], [2.967, 1.622, 5.863], [2.766, 3.223, 5.552], [8.082, 9.222, 8.831], [2.188, 3.916, 7.921], [7.668, 7.878, 9.712], [0.847, 1.408, 11.097], [8.873, 7.211, 5.304], [7.969, 4.474, 8.298], [9.904, 9.843, 5.292], [2.728, 4.519, 6.506], [10.046, 2.346, 11.41], [0.227, 0.651, 5.833], [0.451, 7.987, 6.674], [4.494, 1.259, 5.37], [1.786, 6.076, 12.035], [9.326, 9.881, 9.63], [8.618, 4.306, 9.784], [2.369, 8.334, 9.309], [1.106, 1.63, 9.53], [7.239, 9.69, 11.513], [8.563, 2.838, 5.91], [2.356, 1.764, 11.646], [8.208, 5.837, 5.881], [6.787, 2.0, 10.06], [2.876, 1.287, 7.458], [4.808, 2.713, 11.677], [8.455, 3.114, 7.524], [5.592, 3.574, 5.776], [5.802, 5.424, 18.421], [9.53, 8.482, 6.12], [0.432, 0.506, 7.449], [6.58, 5.996, 5.833], [1.726, 0.815, 5.171], [0.852, 8.187, 9.928], [4.114, 5.325, 6.767], [0.811, 6.047, 8.46], [7.326, 1.817, 5.495], [7.745, 8.165, 11.313], [6.868, 1.512, 12.664], [3.913, 1.41, 11.325], [7.414, 0.018, 12.897], [1.43, 6.865, 7.208], [6.44, 2.608, 11.559], [1.761, 5.754, 6.057], [5.532, 6.779, 13.213], [0.723, 4.154, 10.173], [8.563, 4.352, 5.225], [4.213, 0.185, 12.388], [5.712, 1.647, 7.609], [4.465, 6.11, 12.183], [5.797, 2.002, 6.038], [9.36, 8.167, 11.654], [2.737, 7.598, 7.838], [9.898, 2.016, 5.529], [8.098, 2.105, 21.835], [9.572, 9.104, 23.22], [5.563, 7.928, 17.6], [9.574, 2.104, 23.22], [1.735, 7.354, 22.117], [7.049, 7.339, 20.026], [0.368, 3.852, 23.588], [2.848, 5.604, 21.832], [6.041, 3.784, 16.144], [5.569, 5.606, 21.638], [8.427, 0.355, 23.648], [3.176, 3.854, 23.646], [8.096, 5.607, 21.836], [1.737, 1.054, 19.739], [6.025, 2.158, 19.492], [2.856, 8.061, 18.553], [0.367, 7.355, 23.59], [2.726, 3.225, 17.233], [5.568, 9.104, 21.639], [5.659, 8.832, 19.416], [1.513, 3.858, 20.01], [7.846, 5.547, 19.244], [0.321, 2.103, 21.632], [5.616, 0.354, 23.595], [2.85, 2.104, 21.832], [8.427, 7.356, 23.649], [4.322, 2.103, 23.222], [8.704, 9.19, 17.94], [6.985, 0.355, 22.124], [3.175, 0.355, 23.645], [1.378, 7.463, 19.987], [5.066, 1.489, 17.763], [6.987, 3.855, 22.122], [8.292, 3.522, 14.526], [4.372, 5.256, 19.722], [10.167, 8.956, 19.518], [0.319, 9.103, 21.633], [4.284, 3.226, 19.559], [0.319, 5.605, 21.633], [8.428, 3.857, 23.648], [5.945, 6.263, 16.517], [6.983, 7.356, 22.125], [1.737, 3.852, 22.117], [6.533, 0.234, 19.961], [0.668, 5.575, 19.269], [3.057, 1.366, 18.273], [6.962, 3.863, 20.075], [4.319, 9.104, 23.223], [4.264, 7.398, 19.925], [7.776, 0.984, 15.728], [9.529, 4.325, 19.437], [8.998, 0.801, 17.492], [1.736, 0.355, 22.116], [9.572, 5.605, 23.22], [1.546, 4.392, 14.717], [5.616, 3.854, 23.592], [2.312, 0.581, 16.727], [4.32, 5.603, 23.222], [5.571, 2.103, 21.638], [1.331, 9.537, 16.068], [7.948, 5.813, 17.249], [9.506, 6.038, 14.258], [3.174, 7.354, 23.644], [2.818, 5.794, 18.546], [0.367, 0.355, 23.588], [3.861, -0.683, 18.9], [3.997, 5.689, 16.082], [7.444, 2.095, 17.965], [0.102, 2.367, 19.582], [2.847, 9.104, 21.833], [8.096, 9.105, 21.836], [5.615, 7.354, 23.597], [1.842, 6.998, 14.488], [7.415, 7.736, 15.741], [8.84, 7.578, 16.818], [0.73, 5.436, 17.265], [4.552, 10.091, 14.096], [9.522, 6.994, 18.991], [1.044, 9.18, 18.162], [4.656, 7.82, 14.167], [6.39, 9.714, 13.898], [6.233, 2.052, 16.296], [10.352, 8.01, 15.95], [9.0, 0.439, 14.869], [6.326, 5.756, 14.23], [8.891, 0.015, 13.459], [3.32, 7.782, 10.506], [9.584, 0.46, 19.526], [2.797, 9.428, 14.56], [3.125, 7.808, 14.995], [10.343, 2.182, 17.678], [10.122, 0.157, 15.865], [4.892, 1.082, 15.128], [2.365, 4.823, 16.504], [2.789, 8.045, 16.578], [0.815, 5.764, 13.683], [8.075, 4.862, 13.508]]}, "run_times": ["melt and quench of 2 cells with the learned potential PET-MAD, 64 runs (169 atoms): 3,645 to 6,798 s each on 4 vCPUs (AMD EPYC).", "r²SCAN relaxation, 128 runs (169 atoms): 113 to 1,267 s each on 16 vCPUs (AMD EPYC, Intel Xeon).", "HSE06 single point, 4 runs (169 atoms): 490 to 841 s each on 16 vCPUs (AMD EPYC, Intel Xeon)."]}